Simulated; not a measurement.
{"defect": "a dangling bond on N, backed by two Si", "passivant": "F", "place": "4.5 Å into the amorphous Si₄O₅N₂ from interface 2, Si(001) under Si₄O₅N₂", "stack": "Si₄O₅N₂ on Si(001)", "series": ["one dangling bond's passivants (at H144, a dangling bond on N, backed by two Si) in a stack of Si₄O₅N₂ on Si(001), by the passivant", "F on the dangling bonds in a stack of Si₄O₅N₂ on Si(001)"], "model": "The clean cell has 236 atoms and is 11.5 × 11.5 Å in the plane. It repeats 18 Å of Si and 11 Å of amorphous Si₄O₅N₂, with no vacuum. In the plane the Si has r²SCAN's lattice constant (a = 5.444 Å). The film is one small, fully bonded network of about 2.4 g/cm³, which stands in for the glass. The channel's atoms with one, two and three bonds to O or N number 4, 4 and 1 at interface 1, and 4, 5 and 3 at interface 2. The cell is one of 48 networks that were annealed by switching bonds under a model of springs, with six H atoms on chosen sorts of site. The learned potential PET-MAD relaxed the lowest, and r²SCAN chose among eight for a low energy, a clean gap, a small field in the channel and a usual density. The cell was aged until 47 anneals and pushes with PET-MAD proposed nothing that r²SCAN put 0.01 eV lower. r²SCAN then relaxed its atoms and its period. A real interface has many local structures, and this is only one.", "method": "Plane-wave PAW DFT in our DFT code, with waves that fade out about a cutoff of 510 eV and end at 561, the one k-point (¼, ¼, ¼) and 0.01 eV of Gaussian smearing. The meta-GGA r²SCAN and the screened hybrid HSE06 each relaxed all the atoms, at a fixed lattice. The learned potential PET-MAD, which knows no charge, relaxed 11 starts of the bare defect and 40 with the passivant, and proposed their forms. Rough neutral single points, and then the relaxed states' orbitals, suggested which charges could be stable with the Fermi level between about -1.6 and 2.7 eV on HSE06's scale below. No charge past ±4 was tried, nor past ±2 in a cell that differs from the clean one only by an O atom or an added H. r²SCAN relaxed the likeliest forms, and any that were built by rule, with the charge +1, 0 or −1 when bare and 0 with the passivant. In each charge that the passivated one held, it also relaxed any new form among the lowest two that another learned potential found from those forms and 32 or more distortions. For the passivated defect that search had two rounds, whose starts and forms are counted together, repeats included. The second had more and other distortions, and handed up to twice as many forms to r²SCAN. HSE06 relaxed the lowest of them, and further starts. Each charge's lowest state was then solved again with a free spin and a search for lower electronic states. A charge counts only if it stays at the defect, and its periodic images are removed by this study's own solution of Komsa and Pasquarello's model for layered dielectrics. The single points are only of the charges that HSE06 holds. So small a cell can't show a shallow level. A layer's band edges are calculated apart, in the same functional on a k-mesh, and lined up by the potential at its inner atoms. They are the bulk material's, and lack a thin layer's confinement, though a monolayer's are those of the lone sheet. A crystal's have r²SCAN's shift from spin–orbit coupling, which nothing else has, and a glass's lie in the tails of its bands. No energy has vibrations or temperature.", "known_errors": "Against 10 measured activation energies of H₂'s reaction with dangling bonds and of the H's loss, with zero-point terms, HSE06 was 0.35 eV off on average (16% of their size). That missed our marks, but beat predicting no change between like cases. The others' mean misses were: HISS 0.36 eV (17%), r²SCAN 0.39 eV (18%). At the Si and Ge of a channel, its barriers counted from H₂ in the gas were on average 0.33 eV too low (21%), and its energies to free an H atom 0.48 eV too high (18%). Some of the measured barriers count from H₂ dissolved in the oxide, which could move that first error by 0.1 eV (6%) either way. Those are all in Si, SiGe, SiC or SiO₂, and no other material's, passivant's or step's energy was checked. r²SCAN's anharmonic X–H stretches were on average 2.6% from 12 measured ones, some of them on free surfaces. That failed our check, as it did no better between like cases than predicting no change. Against 10 measured levels of dangling bonds at Si and SiC under SiO₂, HSE06 was 0.58 eV off on average (28% of the gap). That failed our check, as it did no better between like cases than predicting no change. On Si its +1/0 levels were on average 0.31 eV too low (28%), and its 0/−1 levels 0.13 eV too high (12%). On SiC those of a C adatom over a second-layer C, which may not be the measured centre, were 2.01 eV too high (62%). Against 46 measured levels of main-group defects in bulk crystals, placed in the middle of such stacks' channels, HSE06 gave a value for 43, and was 0.13 eV off on average (7% of the gap). That missed our marks, but beat predicting no change between like cases. Against 24 measured levels of transition metals placed likewise, HSE06 was 0.18 eV off on average (13% of the gap). That passed our check. Against 9 measured levels in insulators, which are less surely assigned, HSE06 gave a value for 7, and was 0.54 eV off on average (8% of the insulator's calculated gap), mostly too low. That missed our marks, but beat predicting no change between like cases. Against 36 measured valence offsets at insulators, HSE06 was 0.73 eV off on average (36% of their size), mostly too low. That missed our marks, but beat predicting no change between like cases. HSE06's isotropic hyperfine couplings were a median of 22% from 9 measured ones. That missed our marks, but beat predicting no change between like cases. A 4×4 k-mesh moved r²SCAN's formation energies of seven defects by up to 0.03 eV (about 1%) in a stack on Si that is 12 Å wide, and a Si vacancy's by 0.18 eV (about 5%) in one of 11 Å. The search for forms had one round unless the method says two, and it can miss a lower one, above all in a glass. After one round, a harder search put some charge over 0.1 eV lower in r²SCAN in 18 of 70 random defects, by 0.55 eV on average (19% of those formation energies) and up to 1.3. After two, a third round did so in 8 of 50 others, by 0.47 eV on average (23% of those formation energies) and up to 1.0. A state with fewer than two unpaired electrons had our DFT code's light search for lower electronic states, and its standard one lowered none of 180 such states. In 139 defects, VASP's r²SCAN levels on the same structures differed by 0.02 eV on average (0.8% of the first layer's HSE06 gap). In 73 cases drawn at random, a wider search from another seed found a passivated form over 0.1 eV lower in r²SCAN for 21, by up to 3.44 eV (74% of its binding energy). In 69 cases, VASP's r²SCAN binding energy on the same structures differed by 0.03 eV on average (0.5%).", "notes": ["The stack was built round an H atom at this site, so a larger passivant may have less room than one that was there as the insulator grew.", "In each charge the search preferred forms in which the passivant stays as a cap on that atom. One with other bonds can be lower.", "The lone interstitial: In HSE06's charge −1 it brings the new bond Si171–F237.", "Bare: The defect may have further levels in its own layer's wider gap, since a charge whose orbital lies in the bands of Si can't be kept on it here.", "Bare: At a level outside the gap of Si, one of the two charges would in time give its carrier to those bands. It stays at the defect here, since this thin cell's gap is wider or its own atoms hold it.", "With the passivant: No other charge was run, as no form had an orbital at the defect that could take one in that range. This cell can't show a shallow level.", "With the passivant: The defect may have further levels in its own layer's wider gap, since a charge whose orbital lies in the bands of Si can't be kept on it here."], "conventions": "Edges, levels and orbitals count from each functional's own valence edge of Si, where that layer comes nearest to the bare defect, though a lone interstitial inside that layer counts from the edge at its own place. A built-in field makes that edge vary with depth, which moves any energy that changes the charge. A binding energy is what it takes to remove the passivant, and a reaction energy is negative where passivation gives energy off. An energy at an edge or at mid-gap has the Fermi level there in Si, and each defect in its lowest held charge. Atoms keep their numbers in the clean stack, added ones follow those, and z runs across the layers. Each near atom is at its periodic image nearest the defect, so a bond may cross the cell's edge. An IAO charge is an atom's charge in our DFT code's intrinsic atomic orbitals.", "band_edges_eV": {"HSE06": {"Si": {"valence": 0.0, "conduction": 1.13}, "amorphous Si₄O₅N₂": {"valence": -2.35, "conduction": 3.65}}, "HISS": {"Si": {"valence": 0.0, "conduction": 1.41}, "amorphous Si₄O₅N₂": {"valence": -2.69, "conduction": 4.18}}, "TASK": {"Si": {"valence": 0.0, "conduction": 1.0}, "amorphous Si₄O₅N₂": {"valence": -2.26, "conduction": 4.36}}, "r²SCAN": {"Si": {"valence": 0.0, "conduction": 0.76}, "amorphous Si₄O₅N₂": {"valence": -1.95, "conduction": 3.08}}, "G₀W₀ from HSE06, in the bulk crystal, on HSE06's scale, with no like correction to the defect's levels": {"known_error": "G₀W₀'s edges aren't shown to be better than the hybrids'. It has no vertex terms or vibrations, its gap of Si is 1.41 eV, or 26% over the 1.12 measured at room temperature, and a start from r²SCAN made seven crystals' gaps 6 to 15% narrower.", "Si": {"valence": -0.55, "conduction": 0.86}}}, "binding_energy_eV": {"against a free F atom": {"with both in charge 0": {"HSE06": 2.84, "HISS": 2.76}, "at the valence edge": {"HSE06": 2.5, "HISS": 2.71, "r²SCAN": 2.29}, "at mid-gap": {"HSE06": 1.93, "HISS": 2.01, "r²SCAN": 1.91}, "at the conduction edge": {"HSE06": 1.37, "HISS": 1.3, "r²SCAN": 1.53}}, "against interstitial F, as found at one place 4.7 Å into the amorphous Si₄O₅N₂": {"at the valence edge, where HSE06 gives that the charge −1": {"HSE06": -0.49, "r²SCAN": -1.28}, "at mid-gap, where HSE06 gives that the charge −1": {"HSE06": -1.61, "r²SCAN": -2.04}, "at the conduction edge, where HSE06 gives that the charge −1": {"HSE06": -2.74, "r²SCAN": -2.8}}}, "reaction_energy_at_mid-gap_eV": {"exchanging atoms with F₂ molecules": {"HSE06": -1.16, "HISS": -1.36, "r²SCAN": -1.05}, "from HF, giving off 1/2 H₂": {"HSE06": 1.75, "HISS": 1.68, "r²SCAN": 1.77}}, "effect on the gap of Si": {"bare, it has the charge −1 across the gap, as a fixed charge or an ionised acceptor; with the passivant, it is neutral across the gap": ["HSE06", "HISS", "r²SCAN"]}, "lowest_held_charges_as_the_Fermi_level_rises_through_that_gap": {"bare": {"HSE06": ["−1"], "HISS": ["−1"], "TASK": ["−1"], "r²SCAN": ["−1"]}, "passivated": {"HSE06": ["0"], "HISS": ["0"], "r²SCAN": ["0"]}}, "charge_transition_levels_eV": {"bare": {"0/−1": {"HSE06": -0.35, "HISS": -0.05, "TASK": -0.77}}, "passivated": "No deep level was found."}, "agreement_of_the_functionals": {"spread_of_the_binding_energy_at_mid-gap": "0.10 eV, or 5% of HSE06's binding energy", "all_give_the_reaction_with_the_elements_one_sign": true, "all_give_one_effect_on_the_gap": true}, "bare_at_mid-gap_in_HSE06": [{"charge": "−1", "net_spin_moment_mu_B": 0, "atoms": [{"atom": "N143", "bonds_angstrom": {"Si173": 1.626, "Si159": 1.638}, "bond_angles_degrees": [125.2], "iao_charge": -1.2, "iao_charge_in_the_clean_stack": -1.07}], "largest_move_of_a_host_atom_angstrom": {"within 5 Å": 0.16, "beyond": 0.04}, "localised_orbitals": [{"eV": -1.07, "spin": "both", "filling": 1.0, "share_on_the_near_atoms": 0.86, "largest_shares": {"N143": 0.58, "N133": 0.09}}, {"eV": -0.7, "spin": "both", "filling": 1.0, "share_on_the_near_atoms": 0.34, "largest_shares": {"N143": 0.25}}, {"eV": -0.69, "spin": "both", "filling": 1.0, "share_on_the_near_atoms": 0.6, "largest_shares": {"N143": 0.43}}], "included_correction_for_periodic_images_eV": 0.16}], "passivated_in_HSE06": [{"charge": "0", "net_spin_moment_mu_B": 0, "atoms": [{"atom": "F237", "bonds_angstrom": {"N143": 1.43}, "iao_charge": -0.23}, {"atom": "N143", "bonds_angstrom": {"F237": 1.43, "Si173": 1.747, "Si159": 1.753}, "bond_angles_degrees": [106.5, 110.7, 126.5], "iao_charge": -0.58, "iao_charge_in_the_clean_stack": -1.07}], "new_bonds_angstrom": {"N143–F237": 1.43}, "largest_move_of_a_host_atom_angstrom": {"within 5 Å": 0.1, "beyond": 0.03}, "included_correction_for_periodic_images_eV": 0.0, "near_atoms_angstrom": {"N143": [-0.53, -0.12, 0.46], "F237": [0.53, 0.12, -0.46], "Si173": [-1.96, 0.64, -0.19], "Si159": [0.05, -0.01, 2.11], "O208": [0.56, 1.5, 2.32], "N135": [-2.11, 0.33, -1.87], "O228": [1.18, -1.08, 2.53], "O204": [-2.11, 2.24, 0.12], "Si176": [-0.85, 0.14, -3.08], "O194": [1.94, 2.55, 0.45], "O191": [0.01, -1.28, -2.97], "O235": [-3.21, -0.02, 0.59], "N133": [-1.32, -0.33, 3.08], "Si166": [0.9, 2.94, 1.65], "O206": [0.06, 1.54, -3.23], "O217": [3.3, 0.47, 1.49], "O210": [-1.84, -2.82, 2.09], "Si170": [3.41, 1.95, 0.8], "O214": [-1.94, 2.31, 2.77]}}], "higher_forms_with_the_passivant": {"charge 0": {"r²SCAN": [{"eV_higher": 0.11, "net_spin_moment_mu_B": 0, "new_bonds_angstrom": {"N143–F237": 1.46}}]}}, "run_times": ["r²SCAN relaxation in our DFT code, 23 runs (235 to 237 atoms): 57 to 553 s each on 16 vCPUs (AMD EPYC, AMD EPYC 9755, AMD EPYC 9R45, Intel Xeon, Intel Xeon 6975P-C).", "search of the defect's forms with the learned potential PET-MAD, 5 runs (235 to 237 atoms): 127 to 495 s each on 16 vCPUs (AMD EPYC, Intel Xeon).", "r²SCAN single point with a search for lower states in our DFT code, 4 runs (235 to 237 atoms): 88 to 280 s each on 16 vCPUs (AMD EPYC, Intel Xeon).", "r²SCAN rough single points on the proposed forms in our DFT code, 8 runs (235 to 237 atoms): 45 to 205 s each on 16 vCPUs (AMD EPYC, AMD EPYC 9R45, Intel Xeon, Intel Xeon 6975P-C).", "HSE06 relaxation in our DFT code, 4 runs (235 to 237 atoms): 182 to 461 s each on 16 vCPUs (AMD EPYC, AMD EPYC 9755).", "HSE06 single point with a search for lower states in our DFT code, 3 runs (235 to 236 atoms): 29 to 37 s each on one H200.", "HSE06 relaxation in our DFT code, 2 runs (235 atoms): 26 to 32 s each on one H200.", "HISS single point with a search for lower states in our DFT code, 3 runs (235 to 236 atoms): 45 to 62 s each on one H200.", "TASK single point with a search for lower states in our DFT code, 3 runs (235 to 236 atoms): 90 to 599 s each on 16 vCPUs (AMD EPYC).", "relaxations with a learned potential, and not DFT, 4 runs (236 to 237 atoms): 5 to 15 s each on one shared H100.", "HSE06 single point with a search for lower states in our DFT code, 2 runs (236 to 237 atoms): 824 to 1,132 s each on 32 vCPUs (AMD EPYC, AMD EPYC 9755).", "HISS single point with a search for lower states in our DFT code (236 atoms): 1,420 s on 32 vCPUs (Intel Xeon)."]}